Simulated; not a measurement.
{"formula": "Bi4Cu4Se9", "space_group": "Pnma", "property": "electric field gradients and quadrupole couplings", "method": {"name": "r²SCAN", "program": "dft", "known_error": "In our tests on 74 crystals, 83 quadrupole couplings of various elements lay typically 10% from the measured ones, and within 25% four times in five, though small ones can be far off."}, "notes": ["The gradients are for atoms at rest. Vzz is the tensor's principal value of largest size. A coupling is the size of eQVzz/h, for the isotope's tabulated quadrupole moment Q (Stone, IAEA, INDC(NDS)-0833, 2021, and for Bi arXiv:2503.19488). A site's number counts its element's sites in the structure's order. The gradients are calculated with harder PAW data than usual, which can change the gradients at elements other than Bi by about a tenth.", "Spin–orbit coupling is left out, which can move the gradients at and beside Bi. In our tests it moved some heavy elements' by next to nothing, and Bi's in Bi₂Se₃ by over half.", "The remaining notes are on the crystal's structure and ground state.", "The ground state's band edges weren't searched for again with spin–orbit coupling, so its gap with that may be too wide. The ground state's two gaps alone don't show whether spin–orbit coupling has inverted the bands.", "r²SCAN puts Cu's and Ag's filled d levels too high, so such a compound's gap is typically 0.6 to 1.1 eV too narrow, and can close.", "With spin–orbit coupling a gap in r²SCAN is usually too narrow, unless the bands are inverted, so it needn't be nearer the real one than the gap without."], "caution": "Some of these results are doubtful; see the notes after them.", "values": {"sites": {"Bi1": {"Vzz_1e21_V_per_m2": -5.06, "asymmetry": 0.27, "Vzz_axis": "towards a neighbouring Se", "isotope": "209Bi", "quadrupole_coupling_size_MHz": 51.7, "highest_NQR_line_MHz": 8.56}, "Bi2": {"Vzz_1e21_V_per_m2": -29.1, "asymmetry": 0.1, "Vzz_axis": "at 20° to its shortest bond (to Se)", "isotope": "209Bi", "quadrupole_coupling_size_MHz": 297, "highest_NQR_line_MHz": 49.4}, "Bi3": {"Vzz_1e21_V_per_m2": -24.0, "asymmetry": 0.22, "Vzz_axis": "towards a neighbouring Se", "isotope": "209Bi", "quadrupole_coupling_size_MHz": 245, "highest_NQR_line_MHz": 40.7}, "Bi4": {"Vzz_1e21_V_per_m2": -11.7, "asymmetry": 0.69, "Vzz_axis": "towards a neighbouring Se", "isotope": "209Bi", "quadrupole_coupling_size_MHz": 120, "highest_NQR_line_MHz": 19.2}, "Cu1": {"Vzz_1e21_V_per_m2": -2.15, "asymmetry": 1.0, "isotope": "63Cu", "quadrupole_coupling_size_MHz": 11.4, "highest_NQR_line_MHz": 6.6}, "Cu2": {"Vzz_1e21_V_per_m2": -1.16, "asymmetry": 0.83, "isotope": "63Cu", "quadrupole_coupling_size_MHz": 6.16, "highest_NQR_line_MHz": 3.42}, "Cu3": {"Vzz_1e21_V_per_m2": 1.7, "asymmetry": 0.33, "isotope": "63Cu", "quadrupole_coupling_size_MHz": 9.04, "highest_NQR_line_MHz": 4.6}, "Cu4": {"Vzz_1e21_V_per_m2": 3.9, "asymmetry": 0.23, "isotope": "63Cu", "quadrupole_coupling_size_MHz": 20.8, "highest_NQR_line_MHz": 10.5}, "Se1": {"Vzz_1e21_V_per_m2": -6.71, "asymmetry": 0.94}, "Se2": {"Vzz_1e21_V_per_m2": -7.89, "asymmetry": 0.48}, "Se3": {"Vzz_1e21_V_per_m2": -12.1, "asymmetry": 0.29}, "Se4": {"Vzz_1e21_V_per_m2": 18.1, "asymmetry": 0.8}, "Se5": {"Vzz_1e21_V_per_m2": 39.2, "asymmetry": 0.07}, "Se6": {"Vzz_1e21_V_per_m2": 41.4, "asymmetry": 0.09}, "Se7": {"Vzz_1e21_V_per_m2": -13.4, "asymmetry": 0.05}, "Se8": {"Vzz_1e21_V_per_m2": 18.1, "asymmetry": 0.3}, "Se9": {"Vzz_1e21_V_per_m2": 11.3, "asymmetry": 0.36}}}, "structure": {"cell": {"a": 33.021, "b": 4.099, "c": 12.275}, "sites": [["Bi", "4c", 0.0272, 0.25, 0.1254], ["Bi", "4c", 0.2205, 0.25, 0.8491], ["Bi", "4c", 0.3909, 0.25, 0.2572], ["Bi", "4c", 0.4105, 0.25, 0.8873], ["Cu", "4c", 0.0144, 0.25, 0.571], ["Cu", "4c", 0.1384, 0.25, 0.1091], ["Cu", "4c", 0.1957, 0.25, 0.5648], ["Cu", "4c", 0.3131, 0.25, 0.6445], ["Se", "4c", 0.0197, 0.25, 0.3649], ["Se", "4c", 0.0315, 0.25, 0.8857], ["Se", "4c", 0.0859, 0.25, 0.6045], ["Se", "4c", 0.1423, 0.25, 0.9144], ["Se", "4c", 0.1523, 0.25, 0.406], ["Se", "4c", 0.1941, 0.25, 0.2411], ["Se", "4c", 0.2643, 0.25, 0.5027], ["Se", "4c", 0.3144, 0.25, 0.1705], ["Se", "4c", 0.4015, 0.25, 0.6613]], "relaxed_in": "r²SCAN", "starting_structure": "a calculated one from the Open Quantum Materials Database"}, "ground_state": {"method": "r²SCAN", "program": "dft", "energy_above_hull_meV_per_atom": 27, "magnetic_order": "none"}, "notes_on_the_results": {"notes": ["By Löwdin's projections, Bi2's p orbital along the axis of Vzz holds 0.85 electrons, and the two across it 0.77 each on average; Bi3's p orbital along the axis of Vzz holds 0.82 electrons, and the two across it 0.76 each on average; Bi4's p orbital along the axis of Vzz holds 0.80 electrons, and the two across it 0.78 each on average. These counts move charge from anions to cations, so they compare only between sites with like neighbours, and to about 0.03 electron. In our tests an imbalance of under 0.2 electron followed the gradient poorly.", "Where the asymmetry is near 1, Vzz's sign and axis say little."]}, "run_times": {"this_property": ["r²SCAN single point with electric field gradients (68 atoms, 30 k-points, 800 eV cutoff): 56 min on 16 vCPUs (Intel Xeon).", "r²SCAN single point (68 atoms, 30 k-points): 5.7 min on 16 vCPUs (Intel Xeon).", "Together these used 17 vCPU-hours."]}}